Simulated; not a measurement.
{"formula": "Co4GaS8", "space_group": "F-43m", "property": "electric field gradients and quadrupole couplings", "method": {"name": "r²SCAN", "program": "dft", "known_error": "In our tests on 74 crystals, none a known magnet or with a U, 83 quadrupole couplings lay typically 10% from the measured ones, but small ones can be far off, and in four salts with nearly degenerate d orbitals Fe's Mössbauer splittings were mostly 1.6 to 3 times too large."}, "notes": ["The gradients are for atoms at rest. Vzz is the tensor's principal value of largest size. A coupling is the size of eQVzz/h, for the isotope's tabulated quadrupole moment Q (Stone, IAEA, INDC(NDS)-0833, 2021). A site's number counts its element's sites in the structure's order.", "The gradients are those of the magnetic state, whose order, uneven filling of the orbitals or slight distortion can give a site a gradient or an asymmetry that the structure's symmetry forbids. Where it makes a site's atoms differ, the largest is given. An NQR line leaves out the hyperfine field of that order, which would split it."], "caution": "Some of these results are doubtful; see the notes after them.", "values": {"sites": {"Co": {"Vzz_1e21_V_per_m2": -2.11, "asymmetry": 0.0, "Vzz_axis": "along ⟨111⟩", "isotope": "59Co", "quadrupole_coupling_size_MHz": 21.5, "highest_NQR_line_MHz": 4.6}, "Ga": {"Vzz_1e21_V_per_m2": 0.0}, "S1": {"Vzz_1e21_V_per_m2": 5.94, "asymmetry": 0.0, "isotope": "33S", "quadrupole_coupling_size_MHz": 9.97, "highest_NQR_line_MHz": 4.98}, "S2": {"Vzz_1e21_V_per_m2": -3.08, "asymmetry": 0.0, "isotope": "33S", "quadrupole_coupling_size_MHz": 5.17, "highest_NQR_line_MHz": 2.58}}}, "structure": {"cell": {"a": 9.529}, "sites": [["Co", "16e", 0.3793, 0.3793, 0.3793], ["Ga", "4a", 0, 0, 0], ["S", "16e", 0.1383, 0.1383, 0.1383], ["S", "16e", 0.6109, 0.6109, 0.6109]], "relaxed_in": "r²SCAN", "starting_structure": "a guess, made by putting other elements into a structure that a learned potential had relaxed, and scaling its cell"}, "ground_state": {"method": "r²SCAN", "program": "dft", "energy_above_hull_meV_per_atom": 42, "magnetic_order": "ferromagnetic", "kind_of_order_is_decided_in_this_method": false}, "notes_on_the_results": {"notes": ["Among the atoms of Co, Vzz lies along 4 different directions.", "By Löwdin's projections, Co's d orbitals hold 7.74 electrons, and dxy + dx²−y² − (dxz + dyz)/2 − dz² is −0.02, with z along the axis of Vzz. These counts move charge from anions to cations, so they compare only between sites with like neighbours, and to about 0.03 electron. A positive imbalance makes Vzz more positive, but uneven p orbitals, which aren't counted, often outweigh it.", "At S1 and S2, a coarser mesh of k-points may change the gradient by up to a quarter, or by 0.04 × 10²¹ V/m² where it is small.", "The remaining notes are on the crystal's structure and ground state.", "The magnetic order is undecided, since the lowest states are too close to rank with confidence. DFT often gives a metal weak moments that the real one lacks, so this one's may not be real.", "The ground state's Fermi level lies less than 0.1 eV below a gap of about 0.8 eV, with 1 hole between them for every 13 atoms."]}, "run_times": {"this_property": ["r²SCAN single point with electric field gradients (13 atoms, 1,024 k-points, spin-polarised): 33 s on 16 vCPUs (AMD EPYC).", "r²SCAN single point with electric field gradients (13 atoms, 432 k-points, spin-polarised): 51 s on 4 vCPUs (AMD EPYC).", "r²SCAN single point (13 atoms, 432 k-points, spin-polarised): 73 s on 4 vCPUs (AMD EPYC).", "Together these used 17 vCPU-minutes."]}}